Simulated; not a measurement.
{"formula": "VMn2Ru3", "space_group": "P4/mmm", "property": "electric field gradients and quadrupole couplings", "method": {"name": "r²SCAN", "program": "dft", "known_error": "In our tests on 74 crystals, none a known magnet or with a U, 83 quadrupole couplings lay typically 10% from the measured ones, but small ones can be far off, and in four salts with nearly degenerate d orbitals Fe's Mössbauer splittings were mostly 1.6 to 3 times too large."}, "notes": ["The gradients are for atoms at rest. Vzz is the tensor's principal value of largest size. A coupling is the size of eQVzz/h, for the isotope's tabulated quadrupole moment Q (Stone, IAEA, INDC(NDS)-0833, 2021). A site's number counts its element's sites in the structure's order.", "The gradients are those of the magnetic state, whose order, uneven filling of the orbitals or slight distortion can give a site a gradient or an asymmetry that the structure's symmetry forbids. Where it makes a site's atoms differ, the largest is given. An NQR line leaves out the hyperfine field of that order, which would split it.", "The remaining notes are on the crystal's structure and ground state.", "r²SCAN can give a metal moments that are too large, or that the real one lacks, and can choose the wrong order.", "r²SCAN's large moments on Mn made several metals' volumes over 5% too large in our tests."], "caution": "Some of these results are doubtful; see the notes after them.", "values": {"sites": {"V": {"Vzz_1e21_V_per_m2": 0.79, "asymmetry": 0.0, "Vzz_axis": "along c", "isotope": "51V", "quadrupole_coupling_size_MHz": 0.994, "highest_NQR_line_MHz": 0.213}, "Mn": {"Vzz_1e21_V_per_m2": 0.2, "asymmetry": 0.0, "isotope": "55Mn", "quadrupole_coupling_size_MHz": 1.6, "highest_NQR_line_MHz": 0.479}, "Ru1": {"Vzz_1e21_V_per_m2": null}, "Ru2": {"Vzz_1e21_V_per_m2": -2.35, "asymmetry": 0.0, "isotope": "101Ru", "quadrupole_coupling_size_MHz": 26.1, "highest_NQR_line_MHz": 7.83}}}, "structure": {"cell": {"a": 3.006, "c": 8.969}, "sites": [["V", "1a", 0, 0, 0], ["Mn", "2g", 0, 0, 0.3359], ["Ru", "1d", 0.5, 0.5, 0.5], ["Ru", "2h", 0.5, 0.5, 0.159]], "relaxed_in": "r²SCAN", "starting_structure": "a calculated one from the Alexandria database"}, "ground_state": {"method": "r²SCAN", "program": "dft", "energy_above_hull_meV_per_atom": 0, "magnetic_order": "antiferromagnetic"}, "notes_on_the_results": {"notes": ["In 10²¹ V/m², Vzz comes out as −0.18 (asymmetry 0.00) at Ru1. That isn't given as a value, since it changes much with the k-points.", "By Löwdin's projections, V's d orbitals hold 3.79 electrons, and dxy + dx²−y² − (dxz + dyz)/2 − dz² is +0.04, with z along the axis of Vzz. These counts move charge from anions to cations, so they compare only between sites with like neighbours, and to about 0.03 electron. A positive imbalance makes Vzz more positive, but uneven p orbitals, which aren't counted, often outweigh it.", "At Mn and Ru2, a coarser mesh of k-points may change the gradient by up to a quarter, or by 0.04 × 10²¹ V/m² where it is small."]}, "run_times": {"this_property": ["r²SCAN single point with electric field gradients, 2 runs (12 atoms, spin-polarised): 13 s (512 k-points) and 47 s (1,156 k-points) on 16 vCPUs (AMD EPYC).", "r²SCAN single point (12 atoms, 512 k-points, spin-polarised): 26 s on 16 vCPUs (AMD EPYC).", "Together these used 23 vCPU-minutes."]}}